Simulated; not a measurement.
{"formula": "SrAg4Ga", "space_group": "Cmmm", "property": "optical response and colour of a metal", "method": {"name": "r²SCAN", "program": "dft", "known_error": "In our tests on 21 metals, its reflectance near 633 nm missed the measured one by 4 percentage points in the median, but by 19 to 28 in copper, TiN and AuAl₂, and in an earlier test by 38 in VN."}, "notes": ["The spectrum is that of independent particles, without local fields or spin–orbit coupling. The free electrons' damping isn't calculated, but taken as 0.1 eV. The transitions between bands are smeared by 0.1 eV, and their lifetimes, which would smooth peaks and dips, are left out.", "A reflectance is a flat surface's at normal incidence, and the colour is that of its mirror reflection in daylight. They and ε are means over polarisations. The film is free-standing and has that mean ε, and the sunlight is AM1.5G. The sphere is far smaller than the wavelength, and a value for a range is a mean over photon energy.", "r²SCAN puts the filled d bands of Ag too high, so any transitions from them begin too low, in a true metal by some tenths of an eV.", "The lowest plasmon is taken as the first energy at which ε₁ rises through zero with an ε₂ under 2, or under 5 if that zero is sharp. The strongest peak of energy loss can lie far higher."], "structure": {"cell": {"a": 5.828, "b": 9.49, "c": 4.562}, "sites": [["Sr", "2a", 0, 0, 0], ["Ag", "4f", 0.25, 0.25, 0.5], ["Ag", "4i", 0, 0.3445, 0], ["Ga", "2c", 0.5, 0, 0.5]], "relaxed_in": "r²SCAN", "starting_structure": "a calculated one, made by putting other elements into a structure from the Materials Project or the Crystallography Open Database and relaxing it with the learned potential PET-OMat"}, "values": {"unscreened_plasma_energy_of_free_electrons_eV": 6.42, "least_unscreened_plasma_energy_over_polarisations_eV": 4.86, "polarisation_of_plasmon_and_onset": "along c", "lowest_plasmon_eV": 7.72, "interband_onset_eV": null, "reflectance_percent": {"450 nm": 66, "550 nm": 72, "633 nm": 76, "650 nm": 76}, "permittivity_at_633_nm": {"ε1": -13, "ε2": 10}, "interband_ε2": {"0.5 eV": 41, "0.75 eV": 32, "1 eV": 27, "1.25 eV": 14, "1.5 eV": 11, "2 eV": 9.2, "3 eV": 3.8, "5 eV": 4.2}, "plasmonic_quality_−ε1/ε2_at_633_nm": 1.3, "colour_CIELAB": {"L*": 88, "a*": 1, "b*": 6, "C*": 6}, "sunlight_absorbed_by_an_opaque_piece_percent": 24, "daylight_through_a_10_nm_film_percent": 41, "width_of_hyperbolic_range_eV": 0.0, "absorption_of_a_small_sphere_in_water_um2_per_um3": {"400 to 700 nm": 35, "700 to 1350 nm": 3.5}, "mean_interband_ε2_from_800_to_2500_nm": 24}, "ground_state": {"method": "r²SCAN", "program": "dft", "energy_above_hull_meV_per_atom": 17, "magnetic_order": "none"}, "notes_on_the_results": {"notes": ["The free electrons' plasma energy is 6.42 eV (4.9 along a, 6.8 along b and 7.3 along c). The plasmon is given for light polarised along c, where the crystal conducts best. That polarisation's ε₁ first rises through zero at 3.74 eV, but with an ε₂ of 3.0 that is too damped to count as a plasmon. With such a loss a zero counts only if its width is under a fifth of its energy, and this one's width is 1.04 eV. The lowest zero that is sharp, or has little loss, is the plasmon at 7.72 eV. By axis, the lowest plasmons are: 7.26 eV (a zero at 3.70 eV is too damped) along a, 7.91 eV along b and 7.72 eV (a zero at 3.74 eV is too damped) along c.", "Up to 8 eV, the mean ε₂ of the transitions between bands has a local peak of 4.7 at 4.6 eV. For light polarised along c, the ε₂ of the transitions between bands is already over 1 at 0.3 eV, the lowest energy that is looked at, so no onset is given. A clear window, in which it stays under 1 just above the plasmon, is looked for only where the plasmon lies under 5 eV.", "At 633 nm, by axis, ε is −13 + 17i along a, −13 + 9.2i along b and −14 + 5.2i along c. Depending on the polarisation, it reflects 69% along a, 75% along b and 84% along c, a contrast of 15 points.", "Between 0.5 and 5 eV, a small sphere of it in water absorbs with its most prominent peak at 3.30 eV, where its cross-section for each volume is 106 μm² per μm³ and ε is −2.8 + 2.5i. The sphere's plasmon needs ε₁ near −3.5 and a small ε₂.", "From 3.71 eV to 4.52 eV, ε₁ is negative for one polarisation and positive for another, and that is the widest of several such stretches. But to count as hyperbolic it has to be larger in size than ε₂ in both, and no such range is 0.05 eV wide. Within that stretch it comes nearest at 3.88 eV, where ε is 0.68 + 4.2i along a, −0.76 + 3.8i along b and 0.24 + 4.3i along c."]}, "run_times": {"this_property": ["r²SCAN single point with independent-particle optics (6 atoms, 504 k-points, 42 empty bands): 21 min on 4 vCPUs (AMD EPYC)."]}}